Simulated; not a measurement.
{"formula": "CaRh2RuO6", "space_group": "R3", "property": "Mössbauer parameters", "of": {"nucleus": "99Ru"}, "method": {"name": "r²SCAN", "program": "dft", "known_error": "These runs use the DFT code's usual PAW data, as the ground state did."}, "notes": ["The parameters are for atoms at rest. Velocities are for the γ ray of 89.4 keV. The coupling is eQVzz, for the excited level's tabulated quadrupole moment Q of +231 mb (Stone, IAEA, INDC(NDS)-0833, 2021).", "The hyperfine field rests on the calculated magnetic order, leaves out its orbital and dipolar parts, which can be as large, and isn't given as a value. In our tests on two oxides, with parallel spins, it was 0.9 and 2.9 times the measured one.", "The isomer shift is against Ru metal, from the density at the nucleus by a straight line that is fitted to the measured shifts of 11 sites. Four of those are complex ions, which we calculated in salts of our own choice. We haven't compared this nucleus's calculated couplings with measured ones.", "The gradients are those of the magnetic state, whose order, uneven filling of the orbitals or slight distortion can give a site a gradient or an asymmetry that the structure's symmetry forbids.", "The gradient at Ru depends on how its open d shell is filled, which spin–orbit coupling, left out here, can change. In our tests on four salts of Fe with nearly degenerate d orbitals, the splittings were mostly 1.6 to 3 times too large.", "A range runs over a site's atoms, which the magnetic state makes differ.", "The remaining notes are on the crystal's structure and ground state.", "Without a U, r²SCAN can turn an insulating oxide or halide with moments into a metal.", "r²SCAN can give a metal moments that are too large, or that the real one lacks, and can choose the wrong order."], "caution": "The crystal's structure or ground state is in some doubt; see the notes after the results.", "structure": {"cell": {"a": 5.267, "c": 14.189}, "sites": [["Ca", "3a", 0, 0, 0], ["Rh", "3a", 0, 0, 0.2047], ["Rh", "3a", 0, 0, 0.7134], ["Ru", "3a", 0, 0, 0.5162], ["O", "9b", 0.0156, 0.3418, 0.7864], ["O", "9b", 0.0694, 0.7043, 0.2747]], "relaxed_in": "r²SCAN", "starting_structure": "a calculated one from the Alexandria database"}, "values": {"sites": {"Ru": {"isomer_shift_mm_per_s": -0.3, "quadrupole_coupling_mm_per_s": 1.35, "Vzz_1e21_V_per_m2": 17.5, "asymmetry": {"from": 0.28, "to": 0.35}, "contact_hyperfine_field_T": null}}}, "ground_state": {"method": "r²SCAN", "program": "dft", "energy_above_hull_meV_per_atom": 107, "magnetic_order": "ferromagnetic", "kind_of_order_is_decided_in_this_method": false}, "notes_on_the_results": {"notes": ["At Ru the calculation gives a contact hyperfine field of −30.3 T, counted as positive along the crystal's net spin moment.", "By Löwdin's projections in the DFT code, Ru's d orbitals hold 6.22 electrons, and dxy + dx²−y² − (dxz + dyz)/2 − dz² is +0.44, with z along the axis of Vzz. These counts move charge from anions to cations, so they compare only between sites with like neighbours, and to about 0.03 electron. A positive imbalance makes Vzz more positive, but uneven p orbitals, which aren't counted, often outweigh it.", "The remaining notes are on the crystal's structure and ground state.", "The magnetic order is undecided, since an order that lay near or below parallel spins in rougher runs has no final run on this structure.", "A distortion to a lower symmetry shifts atoms by up to 0.04 Å, which is averaged out in the structure that is given.", "The ground state leaves out spin–orbit coupling, which is strong on Ru, and can change or remove the moments, and with them the order and any gap.", "We don't give the ground state's band gap, which is in doubt."]}, "run_times": {"this_property": ["r²SCAN single point with electric field gradients (40 atoms, 240 k-points, spin-polarised): 10 min on 16 vCPUs (Intel Xeon).", "r²SCAN single point with electric field gradients on a coarser k-mesh as a check (40 atoms, 120 k-points, spin-polarised): 7.0 min on 16 vCPUs (Intel Xeon).", "r²SCAN single point (40 atoms, 128 k-points, spin-polarised): 6.7 min on 16 vCPUs (AMD EPYC).", "Together these used 6.3 vCPU-hours."]}}